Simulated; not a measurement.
{"material": "Pm-3n V₃Sb(111) on P4₂/mnm Ti₂N(110)", "family": "joints between two conductors", "design": {"substrate": "Ti2N", "film": "V3Sb", "fit": 1}, "method": "One abrupt interface between two stoichiometric slabs in vacuum, at 0 K, with the film strained to the substrate. Indices are on the axes of each space group's standard setting. Each crystal was relaxed beforehand in r²SCAN+rVV10 in VASP. The learned potential PET-MAD ranked its faces and endings, and with D3 chose the arrangement, and but for magnetic metals and some other magnets set the film's thinning and inner displacements and each slab's far face, which DFT holds as they are. r²SCAN+rVV10 in our DFT code (PAW, 480 eV, dipole correction) relaxed up to 6 Å on each side of the interface, and the same atoms of each slab alone, for up to three pairs of endings. The values are those of the pair with the highest work of separation less the cost of its two cuts, which is the potential's less what the bare slabs gain in DFT.", "check_against_measurements": {"summary": "The works were compared with published values for 30 pairs. The 6 pairs of solid elements, whose values rest on estimated surface energies, were 0.27 J/m² off (root mean square), but the 24 of a metal on a carbide, nitride or boride, mostly measured as liquid drops and then raised by 28% (the median by which the solid metals' calculated surface energies exceed their liquids' measured surface tensions), were 1.3 J/m² too high on average, and their differences hardly beat predicting none (1.15 against 1.26 J/m²). The work functions of 41 faces, nearly all of elements, were 0.31 eV off, and 0.11 eV too low on average. Works between other compounds, and the distance, are unchecked. About a fifth of the library was added after this comparison: most of its magnets, ordered alloys and semimetals, every crystal of over 24 atoms, and those with Pr, Nd or a noble gas.", "properties": {"work of separation": {"bar": "missed, with an error in a change of 1.18 J/m², against a bar of 0.45 and 1.44 for predicting no change", "least_change_taken_as_resolved": "1.45 J/m²"}, "contact potential": {"bar": "missed, with an error in a change of 0.41 eV, against a bar of 0.30 and 0.82 for predicting no change", "least_change_taken_as_resolved": "0.45 eV"}}}, "warnings": ["Nothing tests how far the two crystals would react in time, or whether this interface could be grown. Other faces, endings or oxygen contents can give very different values."], "caution": "Some of these results are doubtful; see the notes after them.", "substrate": {"formula": "Ti2N", "space_group": "P4_2/mnm", "lattice_lengths_A": [4.933, 4.933, 3.024], "face": "(110)", "cells_in_the_ending": 1, "outer_planes_before_relaxing": "Ti, Ti at 0.7 Å, Ti₂N₂ at 2.1 Å", "on_the_relaxed_bare_face": "each element's outermost atom lies at a depth of 0.0 Å for Ti and 1.8 Å for N", "bare_work_function_eV": 3.39}, "film": {"formula": "V3Sb", "space_group": "Pm-3n", "lattice_lengths_A": [4.899, 4.899, 4.899], "face": "(111)", "cells_in_the_ending": 1, "outer_planes_before_relaxing": "V₃, Sb at 0.7 Å, V₃ at 1.4 Å, Sb at 2.1 Å", "on_the_relaxed_bare_face": "each element's outermost atom lies at a depth of 0.0 Å for V and 0.3 Å for Sb", "note": "The lattice lengths are the unstrained crystal's, and the bare levels the strained film's.", "bare_work_function_eV": 3.92}, "fit": "2 cells of V₃Sb(111) on 4 of Ti₂N(110), with [10-1] along [1-10], in 84.4 Å² and 168 atoms; the film is strained by +0.8% and +0.7% in the plane and −0.4% along its normal", "values": {"work_of_separation_J_per_m2": 4.45, "shortest_distance_across_A": 2.34, "contact_potential_eV": 0.53}, "standard_errors": {}, "definitions": {"work_of_separation_J_per_m2": "The energy to part the interface into two relaxed slabs, with the film still strained.", "shortest_distance_across_A": "The shortest distance between an atom of the substrate and one of the film.", "contact_potential_eV": "The film's work function less the substrate's, on the bare faces that join."}, "search": ["the learned potential PET-MAD, with D3's dispersion, relaxed 48 placings of 6 pairs of endings, and has a work of separation of 5.13 J/m² for this one", "Ti₂N ends, before relaxing and in one cell of its face, in Ti, Ti at 0.7 Å, Ti₂N₂ at 2.1 Å", "V₃Sb ends, before relaxing and in one cell of its face, in V₃, Sb at 0.7 Å, V₃ at 1.4 Å, Sb at 2.1 Å"], "other_endings": ["in the same DFT with Ti₂N ending in Ti, Ti₂N₂ at 1.4 Å, Ti at 2.8 Å, which ranks 0.46 J/m² behind: contact potential +0.24 eV and work of separation 3.92 J/m², with a bare work function of 3.68 eV for Ti₂N and V–N nearest across (its joined cell's furthest atom, of V, moved 2.45 Å; less sure, for a rearranged joined cell)", "in the same DFT with Ti₂N ending in Ti₂N₂, Ti at 1.4 Å, Ti at 2.1 Å, which ranks 0.51 J/m² behind: contact potential +0.90 eV and work of separation 3.94 J/m², with a bare work function of 3.02 eV for Ti₂N and V–N nearest across (its joined cell's furthest atom, of V, moved 1.09 Å)"], "bonding": "shortest distance across 2.34 Å (V–Ti, the film's atom first); contacts within 1.17 times their covalent radii and 0.7 Å of both atoms' shortest: V–Ti 41.5 per nm² at 2.34–3.28 Å, Sb–Ti 7.1 per nm² at 2.70–3.18 Å", "structure": {"cell_A": [[0.0, 6.977, 0.0], [-12.094, 0.0, 0.0], [0.0, 0.0, 40.32]], "symbols": "Ti Ti N N Ti Ti Ti Ti N N Ti Ti Ti Ti N N Ti Ti Ti Ti N N Ti Ti Ti Ti N N Ti Ti Ti Ti N N Ti Ti Ti Ti N N Ti Ti Ti Ti N N Ti Ti Ti Ti N N Ti Ti Ti Ti N N Ti Ti Ti Ti N N Ti Ti Ti Ti N N Ti Ti Ti Ti N N Ti Ti Ti Ti N N Ti Ti Ti Ti N N Ti Ti Ti Ti N N Ti Ti Sb V V V Sb V V V Sb V V V Sb V V V Sb V V V Sb V V V Sb V V V Sb V V V Sb V V V Sb V V V Sb V V V Sb V V V Sb V V V Sb V V V Sb V V V Sb V V V Sb V V V Sb V V V", "substrate_atoms": 96, "positions_from_the_learned_potential_A": [[-7.56, 5.56, 7.56], [-7.56, 1.41, 7.56], [-9.07, 6.97, 7.34], [-7.56, 3.48, 7.54], [-9.07, 3.49, 8.81], [-9.07, 6.97, 9.5], [-7.56, 2.07, 10.92], [-7.56, 4.9, 10.92], [-9.07, 3.49, 10.89], [-7.56, 6.97, 10.92], [-9.07, 0.0, 12.31], [-9.07, 3.49, 12.96], [-7.56, 5.56, 14.38], [-7.56, 1.42, 14.38], [-9.07, 0.0, 14.38], [-7.56, 3.49, 14.38], [-9.09, 3.5, 15.82], [-9.08, 6.96, 16.46], [-7.59, 2.05, 17.82], [-7.54, 4.88, 17.89], [-9.08, 3.48, 17.92], [-7.54, 6.95, 17.87], [-8.99, 6.89, 19.32], [-9.05, 3.49, 20.0], [-4.54, 5.56, 7.56], [-4.54, 1.41, 7.56], [-6.05, 6.97, 7.34], [-4.54, 3.48, 7.54], [-6.05, 3.49, 8.81], [-6.05, 6.97, 9.5], [-4.54, 2.07, 10.92], [-4.54, 4.9, 10.92], [-6.05, 3.49, 10.89], [-4.54, 6.97, 10.92], [-6.05, 0.0, 12.31], [-6.05, 3.49, 12.96], [-4.54, 5.56, 14.38], [-4.54, 1.42, 14.38], [-6.05, 0.0, 14.38], [-4.54, 3.49, 14.38], [-6.06, 3.49, 15.76], [-6.06, 6.96, 16.45], [-4.53, 2.06, 17.78], [-4.55, 4.9, 17.76], [-6.05, 3.47, 17.78], [-4.55, 6.95, 17.84], [-6.01, 0.05, 19.31], [-6.08, 3.26, 19.78], [-1.51, 5.56, 7.56], [-1.51, 1.41, 7.56], [-3.03, 6.97, 7.34], [-1.51, 3.48, 7.54], [-3.02, 3.49, 8.81], [-3.02, 6.97, 9.5], [-1.51, 2.07, 10.92], [-1.51, 4.9, 10.92], [-3.02, 3.49, 10.89], [-1.51, 6.97, 10.92], [-3.02, 0.0, 12.31], [-3.02, 3.49, 12.96], [-1.51, 5.56, 14.38], [-1.51, 1.42, 14.38], [-3.02, 0.0, 14.38], [-1.51, 3.49, 14.38], [-3.0, 3.51, 15.77], [-3.02, 0.0, 16.42], [-1.46, 2.1, 17.86], [-1.54, 4.95, 17.8], [-3.03, 3.5, 17.79], [-1.49, 0.03, 17.85], [-3.04, 0.18, 19.18], [-2.98, 3.42, 19.8], [-10.58, 5.56, 7.56], [-10.58, 1.41, 7.56], [-0.0, 6.97, 7.34], [-10.58, 3.48, 7.54], [-0.0, 3.49, 8.81], [-0.0, 6.97, 9.5], [-10.58, 2.07, 10.92], [-10.58, 4.9, 10.92], [-0.0, 3.49, 10.89], [-10.58, 6.97, 10.92], [0.0, 0.0, 12.31], [0.0, 3.49, 12.96], [-10.58, 5.56, 14.38], [-10.58, 1.42, 14.38], [0.0, 0.0, 14.38], [-10.58, 3.49, 14.38], [-12.09, 3.49, 15.81], [-12.06, 0.03, 16.47], [-10.62, 2.09, 17.91], [-10.59, 4.92, 17.91], [-0.0, 3.54, 17.9], [-10.59, 0.03, 17.95], [-0.07, 6.83, 19.36], [-0.19, 3.91, 20.0], [-6.66, 0.82, 32.98], [-3.23, 5.1, 32.05], [-4.66, 2.69, 32.05], [-6.05, 5.12, 32.05], [-2.63, 0.82, 31.63], [-2.2, 3.5, 30.84], [-6.57, 2.59, 30.84], [-5.17, 6.82, 30.84], [-4.65, 4.3, 29.94], [-1.13, 1.68, 29.42], [-2.63, 6.07, 29.42], [-4.13, 1.68, 29.42], [-6.66, 0.82, 28.72], [-6.2, 3.42, 27.96], [-4.64, 6.09, 27.97], [-3.1, 3.41, 27.97], [-2.63, 0.82, 27.3], [-5.14, 1.69, 26.6], [-6.66, 6.04, 26.6], [-2.13, 5.18, 26.6], [-4.65, 4.29, 25.9], [-4.15, 6.89, 25.21], [-2.62, 2.56, 25.2], [-1.1, 6.94, 25.2], [-6.64, 0.83, 24.54], [-3.11, 5.16, 23.84], [-4.64, 2.54, 23.81], [-6.19, 5.2, 23.86], [-2.66, 0.77, 23.11], [-2.04, 3.36, 22.38], [-6.63, 2.56, 22.46], [-5.32, 0.06, 22.24], [-4.64, 4.4, 21.8], [-1.21, 1.6, 21.0], [-2.39, 5.87, 21.06], [-4.27, 1.72, 21.11], [-0.62, 4.31, 32.98], [-9.28, 1.61, 32.05], [-10.7, 6.18, 32.05], [-12.09, 1.63, 32.05], [-8.68, 4.3, 31.63], [-8.25, 0.01, 30.84], [-0.52, 6.08, 30.84], [-11.22, 3.34, 30.84], [-10.69, 0.81, 29.94], [-7.18, 5.17, 29.42], [-8.68, 2.58, 29.42], [-10.17, 5.17, 29.42], [-0.61, 4.3, 28.72], [-0.15, 6.9, 27.96], [-10.69, 2.6, 27.97], [-9.15, 6.89, 27.97], [-8.68, 4.3, 27.3], [-11.19, 5.18, 26.6], [-0.61, 2.55, 26.6], [-8.18, 1.69, 26.6], [-10.69, 0.83, 25.88], [-10.2, 3.45, 25.18], [-8.68, 6.04, 25.18], [-7.16, 3.46, 25.2], [-0.61, 4.32, 24.51], [-9.14, 1.69, 23.77], [-10.69, 6.11, 23.75], [-0.11, 1.69, 23.74], [-8.69, 4.24, 23.05], [-8.2, 6.83, 22.53], [-0.55, 6.01, 22.27], [-11.24, 3.56, 22.4], [-10.54, 1.13, 21.46], [-7.23, 5.27, 21.04], [-7.62, 1.42, 20.87], [-10.29, 5.39, 21.17]], "relaxed_positions_A": [[-7.56, 5.56, 7.56], [-7.56, 1.41, 7.56], [-9.07, 6.97, 7.34], [-7.56, 3.48, 7.54], [-9.07, 3.49, 8.81], [-9.07, 6.97, 9.5], [-7.56, 2.07, 10.92], [-7.56, 4.9, 10.92], [-9.07, 3.49, 10.89], [-7.56, 6.97, 10.92], [-9.07, 0.0, 12.31], [-9.07, 3.49, 12.96], [-7.56, 5.56, 14.38], [-7.56, 1.42, 14.38], [-9.07, 0.0, 14.38], [-7.56, 3.49, 14.38], [-9.08, 3.49, 15.83], [-9.08, 6.97, 16.48], [-7.58, 2.05, 17.87], [-7.58, 4.88, 17.9], [-9.08, 3.47, 17.95], [-7.54, 6.95, 17.89], [-9.0, 6.93, 19.36], [-9.02, 3.41, 20.07], [-4.54, 5.56, 7.56], [-4.54, 1.41, 7.56], [-6.05, 6.97, 7.34], [-4.54, 3.48, 7.54], [-6.05, 3.49, 8.81], [-6.05, 6.97, 9.5], [-4.54, 2.07, 10.92], [-4.54, 4.9, 10.92], [-6.05, 3.49, 10.89], [-4.54, 6.97, 10.92], [-6.05, 0.0, 12.31], [-6.05, 3.49, 12.96], [-4.54, 5.56, 14.38], [-4.54, 1.42, 14.38], [-6.05, 0.0, 14.38], [-4.54, 3.49, 14.38], [-6.05, 3.48, 15.77], [-6.07, 6.97, 16.44], [-4.53, 2.06, 17.79], [-4.54, 4.9, 17.75], [-6.06, 3.47, 17.78], [-4.54, 6.95, 17.83], [-5.99, -0.05, 19.31], [-6.07, 3.44, 19.78], [-1.51, 5.56, 7.56], [-1.51, 1.41, 7.56], [-3.03, 6.97, 7.34], [-1.51, 3.48, 7.54], [-3.02, 3.49, 8.81], [-3.02, 6.97, 9.5], [-1.51, 2.07, 10.92], [-1.51, 4.9, 10.92], [-3.02, 3.49, 10.89], [-1.51, 6.97, 10.92], [-3.02, 0.0, 12.31], [-3.02, 3.49, 12.96], [-1.51, 5.56, 14.38], [-1.51, 1.42, 14.38], [-3.02, 0.0, 14.38], [-1.51, 3.49, 14.38], [-3.02, 3.47, 15.77], [-3.01, 0.03, 16.42], [-1.48, 2.1, 17.87], [-1.53, 4.93, 17.79], [-3.02, 3.48, 17.79], [-1.5, 0.02, 17.85], [-3.03, 0.13, 19.2], [-3.0, 3.49, 19.8], [-10.58, 5.56, 7.56], [-10.58, 1.41, 7.56], [-0.0, 6.97, 7.34], [-10.58, 3.48, 7.54], [0.0, 3.49, 8.81], [-0.0, 6.97, 9.5], [-10.58, 2.07, 10.92], [-10.58, 4.9, 10.92], [-0.0, 3.49, 10.89], [-10.58, 6.97, 10.92], [0.0, 0.0, 12.31], [0.0, 3.49, 12.96], [-10.58, 5.56, 14.38], [-10.58, 1.42, 14.38], [0.0, 0.0, 14.38], [-10.58, 3.49, 14.38], [-12.08, 3.49, 15.82], [-12.07, 0.01, 16.47], [-10.61, 2.09, 17.93], [-10.58, 4.91, 17.95], [-0.0, 3.52, 17.91], [-10.58, 0.03, 17.95], [-0.08, 6.82, 19.37], [-0.2, 3.85, 20.01], [-6.74, 0.83, 33.02], [-3.31, 5.12, 32.09], [-4.73, 2.7, 32.1], [-6.12, 5.14, 32.09], [-2.71, 0.83, 31.67], [-2.28, 3.51, 30.88], [-6.65, 2.61, 30.88], [-5.25, 6.84, 30.88], [-4.72, 4.32, 29.98], [-1.21, 1.7, 29.47], [-2.71, 6.08, 29.47], [-4.21, 1.7, 29.47], [-6.74, 0.83, 28.76], [-6.28, 3.43, 28.01], [-4.72, 6.11, 28.01], [-3.18, 3.42, 28.01], [-2.71, 0.83, 27.34], [-5.22, 1.71, 26.64], [-6.74, 6.06, 26.64], [-2.21, 5.2, 26.64], [-4.73, 4.32, 25.93], [-4.21, 6.92, 25.24], [-2.7, 2.61, 25.25], [-1.17, 6.96, 25.26], [-6.73, 0.83, 24.56], [-3.15, 5.2, 23.91], [-4.7, 2.54, 23.85], [-6.3, 5.2, 23.84], [-2.68, 0.8, 23.16], [-2.04, 3.39, 22.36], [-6.74, 2.63, 22.46], [-5.29, 0.1, 22.29], [-4.64, 4.42, 21.85], [-1.27, 1.62, 21.0], [-2.38, 5.88, 21.09], [-4.27, 1.77, 21.14], [-0.7, 4.32, 33.02], [-9.36, 1.63, 32.09], [-10.78, 6.19, 32.1], [-12.17, 1.65, 32.09], [-8.76, 4.32, 31.67], [-8.32, 0.03, 30.88], [-0.6, 6.09, 30.88], [-11.3, 3.35, 30.88], [-10.77, 0.83, 29.98], [-7.26, 5.18, 29.47], [-8.76, 2.59, 29.47], [-10.25, 5.18, 29.47], [-0.69, 4.32, 28.76], [-0.23, 6.92, 28.01], [-10.77, 2.62, 28.01], [-9.23, 6.91, 28.01], [-8.76, 4.32, 27.34], [-11.27, 5.2, 26.64], [-0.69, 2.57, 26.64], [-8.26, 1.71, 26.64], [-10.76, 0.83, 25.94], [-10.27, 3.44, 25.22], [-8.74, 6.06, 25.23], [-7.24, 3.46, 25.24], [-0.67, 4.34, 24.57], [-9.24, 1.68, 23.82], [-10.76, 6.12, 23.77], [-0.15, 1.7, 23.79], [-8.81, 4.27, 23.1], [-8.28, 6.84, 22.51], [-0.58, 6.01, 22.32], [-11.33, 3.56, 22.45], [-10.65, 1.08, 21.5], [-7.23, 5.32, 21.14], [-7.25, 1.4, 20.86], [-10.35, 5.36, 21.14]], "largest_force_eV_per_A": 0.023}, "notes_on_the_results": {"warnings": ["The joined cell has rearranged, moving an atom of V in V₃Sb by 1.9 Å, and another search could end elsewhere."]}, "run_times": ["structure search with the learned potential PET-MAD and D3 (168 atoms): 385 s on 16 vCPUs (AMD EPYC).", "r²SCAN+rVV10 relaxation of a slab in our DFT code, 7 runs (72 to 168 atoms): 111 to 1,664 s each on 16 vCPUs (AMD EPYC, Intel Xeon).", "r²SCAN+rVV10 single point of a slab in our DFT code, 3 runs (168 atoms): 421 to 648 s each on 60 vCPUs (Intel Xeon).", "r²SCAN+rVV10 single point of a slab in our DFT code, 4 runs (72 to 96 atoms): 143 to 358 s each on 16 vCPUs (AMD EPYC, Intel Xeon)."]}